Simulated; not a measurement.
{"formula": "Ca2Fe2Si2C", "space_group": "C2/m", "property": "magnetic moments under pressure", "method": {"name": "r²SCAN, from cells of slightly less and more volume with the shape and atoms relaxed, at 0 K", "program": "dft", "known_error": "In our tests of r²SCAN on three strongly magnetic metals, the net moment's fall with pressure was within 12% of the measured one in two of them, but three times too small in YFe₂, and in 29 crystals whose d ln m/d ln V was 1 or more, another meta-GGA found no magnetic order in half, and typically differed by a factor of two in the rest."}, "notes": ["The remaining notes are on the crystal's structure and ground state.", "r²SCAN puts the magnetic metals Cr, Fe and Co too low in energy beside many of their compounds, so one that has been made can seem unstable, most of all where that element is among its competing phases.", "r²SCAN can give a metal moments that are too large, or that the real one lacks, and can choose the wrong order."], "caution": "Some of these results are doubtful; see the notes after them.", "structure": {"cell": {"a": 10.678, "b": 3.975, "c": 6.981, "beta": 130.8}, "sites": [["Ca", "4i", 0.4351, 0, 0.7029], ["Fe", "4i", 0.1976, 0, 0.0886], ["Si", "4i", 0.1631, 0, 0.7273], ["C", "2a", 0, 0, 0]], "relaxed_in": "r²SCAN", "starting_structure": "a calculated one, made by putting other elements into a structure from the Materials Project or the Crystallography Open Database and relaxing it with the learned potential PET-OMat"}, "values": {"log_moment_slope_with_log_volume": 6.4, "hydrostatic_bulk_modulus_GPa": 73.2}, "ground_state": {"method": "r²SCAN", "program": "dft", "energy_above_hull_meV_per_atom": 65, "magnetic_order": "antiferromagnetic"}, "notes_on_the_results": {"notes": ["With 0.5% less and more volume (steps of 0.005 in ln V), and the shape and atoms relaxed, in the same magnetic order, the pressure changes by +0.372 and −0.360 GPa, which is a bulk modulus of 73.2 GPa. Each 1% of volume changes a by 0.34%, b by 0.29% and c by 0.31%, and the angles too.", "The integral of the spin density's size, which is 0.46 μB per atom, changes by −3.19% when squeezed and by +3.21% when stretched, so d ln m/d ln V is 6.40.", "The usual steps of 2%, with a looser tolerance on the forces, were set aside, since their pressures changed unevenly and their spin densities changed unevenly. That may be the crystal's own response, in which case these results hold only for small changes of volume, or it may be numerical, as where a run ends in a higher electronic state.", "Its elastic constants didn't settle whether the structure is mechanically stable, and these results are for it with its symmetry kept.", "The three cells that give the values were all relaxed in the DFT code. The run times, inputs and messages also cover those of the larger steps."]}, "run_times": {"this_property": ["r²SCAN relaxation in a fixed cell, 9 runs (7 atoms, 756 k-points, spin-polarised): from 29 s (4 steps) to 5.0 min (6 steps) on 16 vCPUs, summing to 11 min.", "r²SCAN relaxation in a fixed cell, 5 runs (7 atoms, 756 k-points, spin-polarised): from 3.6 min to 7.2 min (both of those: 4 steps) on 4 vCPUs (Intel Xeon), summing to 25 min.", "Together these used 4.7 vCPU-hours."]}}